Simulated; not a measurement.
{"formula": "La2(CN2)NCl", "space_group": "Cmmm", "property": "Seebeck coefficient against doping and temperature", "of": {"carriers": "electrons"}, "method": {"name": "Boltzmann equation at a constant relaxation time, on r²SCAN's bands with spin–orbit coupling", "program": "The DFT code and BoltzTraP2 26.3.1", "known_error": "In our only tests with gaps over 1 eV in r²SCAN, on three oxides and TiCoSb, whose gaps reach 2.2 eV, it fell short of all 14 measured coefficients, typically by a third."}, "notes": ["BoltzTraP2 interpolated the bands from 136 k-points that symmetry leaves distinct, and misses further points near the edges by about 1 meV.", "Each mass is that of one parabolic band with as many electrons and the same conductivity or Seebeck coefficient.", "The values without an axis are for grains of all orientations side by side.", "While one sign of carrier conducts, the coefficient depends on how the relaxation time changes with energy, and not on its length. The second set of values has scattering in proportion to the density of states, which in doped crystals missed measurements by more, nearly always falling short, and sometimes had the wrong sign.", "Doping only moves the Fermi level in the static crystal's bands, which is crude at 10²¹ per cm³. Phonon drag and polarons are left out, and whether the crystal can be so doped or so heated isn't calculated.", "The remaining notes are on the crystal's structure and ground state.", "The gap in r²SCAN is typically 20 to 30% too narrow, by our tests."], "values": {"net_doping_per_cm3": [1e+18, 1e+19, 1e+20, 1e+21], "seebeck_coefficient_microvolt_per_K": {"300 K": [-500, -305, -135, -60], "600 K": [-618, -421, -236, -92], "900 K": [-681, -483, -290, -114]}, "seebeck_coefficient_with_scattering_by_density_of_states_microvolt_per_K": {"300 K": [-437, -243, -76, -16], "600 K": [-532, -335, -147, -35], "900 K": [-597, -399, -207, -64]}, "seebeck_coefficient_by_axis_microvolt_per_K": {"a": {"300 K": [-508, -314, -147, -70], "600 K": [-636, -439, -253, -96], "900 K": [-691, -493, -299, -110]}, "b": {"300 K": [-490, -294, -120, -32], "600 K": [-589, -392, -204, -63], "900 K": [-649, -451, -258, -89]}, "c": {"300 K": [-497, -302, -130, -53], "600 K": [-610, -414, -228, -98], "900 K": [-682, -484, -292, -130]}}, "conductivity_over_relaxation_time_1e18_per_ohm_m_s": {"300 K": [0.026, 0.26, 2.4, 16], "600 K": [0.021, 0.21, 2.0, 14], "900 K": [0.017, 0.17, 1.6, 12]}, "conductivity_over_relaxation_time_by_axis_1e18_per_ohm_m_s": {"a": {"300 K": [0.031, 0.31, 3.0, 26], "600 K": [0.028, 0.28, 2.7, 23], "900 K": [0.024, 0.24, 2.4, 20]}, "b": {"300 K": [0.018, 0.17, 1.5, 6.4], "600 K": [0.012, 0.12, 1.1, 5.6], "900 K": [0.0084, 0.083, 0.77, 4.8]}, "c": {"300 K": [0.029, 0.29, 2.6, 15], "600 K": [0.022, 0.22, 2.1, 14], "900 K": [0.017, 0.17, 1.7, 13]}}, "fermi_level_above_the_conduction_band_bottom_eV": {"300 K": [-0.09, -0.02, 0.06, 0.22], "600 K": [-0.24, -0.12, 0.01, 0.2], "900 K": [-0.42, -0.24, -0.06, 0.17]}, "conductivity_mass_in_electron_masses": {"300 K": [1.1, 1.1, 1.2, 1.8], "600 K": [1.4, 1.4, 1.4, 2.0], "900 K": [1.7, 1.7, 1.8, 2.3]}, "seebeck_mass_in_electron_masses": {"300 K": [1.1, 1.1, 1.1, 2.0], "600 K": [1.3, 1.3, 1.4, 1.6], "900 K": [1.4, 1.4, 1.5, 1.4]}, "highest_power_factor_over_relaxation_time_1e10_W_per_m_K2_s": {"300 K": 6.2, "600 K": 14, "900 K": 19}, "doping_at_that_power_factor_per_cm3": {"300 K": 7e+20, "600 K": 5e+20, "900 K": 5e+20}, "seebeck_coefficient_at_that_power_factor_microvolt_per_K": {"300 K": -73, "600 K": -137, "900 K": -171}, "with_a_coefficient_of_at_least_100_microvolt_per_K": {"highest_power_factor_over_relaxation_time_1e10_W_per_m_K2_s": {"300 K": 4.7}, "doping_at_that_power_factor_per_cm3": {"300 K": 2e+20}, "seebeck_coefficient_at_that_power_factor_microvolt_per_K": {"300 K": -100}}, "gap_of_these_bands_eV": 2.11}, "structure": {"cell": {"a": 9.632, "b": 13.447, "c": 3.945}, "sites": [["La", "4g", 0.2116, 0, 0], ["La", "4j", 0, 0.3619, 0.5], ["C", "4e", 0.25, 0.25, 0], ["N", "4h", 0.3441, 0, 0.5], ["N", "8p", 0.1729, 0.3225, 0], ["Cl", "4j", 0, 0.1227, 0.5]], "relaxed_in": "r²SCAN", "starting_structure": "a measured one from the Crystallography Open Database"}, "ground_state": {"method": "r²SCAN", "program": "dft", "energy_above_hull_meV_per_atom": 0, "magnetic_order": "none"}, "notes_on_the_results": {"notes": ["The bands have a gap of 2.11 eV, against a gap of 2.11 eV without spin–orbit coupling. r²SCAN puts empty f bands too low and filled ones too high, so these results would be unreliable if the narrow f bands of La lay near a band edge, which this calculation doesn't tell.", "Within 0.3 eV of their bottom, the conduction bands have minima at the zone-boundary point k = (0, 1, 0) (one valley) and at a point near k = (0, 0, 0.23) (2 valleys, 0.16 eV higher). Here k is in the reciprocal axes of the conventional cell. Valleys with a barrier of under 15 meV between them count as one.", "The highest power factor is sought among the dopings of 10¹⁷ to 10²¹ per cm³ that give the coefficient the carriers' own sign, and leave the Fermi level within 0.5 eV of the gap. At 300 K its coefficient is under 100 μV/K in size, so the carriers' own conduction of heat would leave a poor thermoelectric."]}, "run_times": {"this_property": ["r²SCAN+SOC single point with band energies, 2 runs (14 atoms, 40 k-points): 13 s (bands at 36 k-points) and 41 s (bands at 140 k-points) on 16 vCPUs (AMD EPYC).", "BoltzTraP2, band interpolation and Boltzmann transport (14 atoms, 7 bands, 136 irreducible k-points): 4 s on 4 vCPUs (AMD EPYC).", "BoltzTraP2, band interpolation and search for valleys (14 atoms, 7 bands, 136 irreducible k-points): 2 s on 4 vCPUs (AMD EPYC).", "Together these used 15 vCPU-minutes."]}}